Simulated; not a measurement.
{"formula": "Rb2LiCrO4", "space_group": "Fddd", "property": "magnetic ground state among collinear orders", "method": {"name": "r²SCAN+U (U = 1 eV on Cr)", "program": "dft", "known_error": "On oxides and halides with a U in our tests, it told rightly whether a magnet has a net moment or is an antiferromagnet in 158 of 184, missed measured ordered moments by 0.3 μB on average, and gave an order to 10 of 11 that really have none. Its competing phases and elements may have used any of our builds. Put on one zero, their energies agreed within 0.13 meV per atom in nine of ten, but about one magnetic run in fifty ended in another state."}, "notes": ["The moments are spins alone, and a site's is that within a sphere whose radius is about 0.4 of its atom's shortest bond."], "caution": "Some of these results are doubtful; see the notes after them.", "values": {"magnetic_order": "antiferromagnetic", "kind_of_order_is_decided_in_this_method": false, "net_moment_μB_per_formula_unit": 0.0, "site_moments_μB": {"Cr": [0.76, -0.76]}, "list_of_orders": [{"order": "the ground state's order (spins opposed in all of the Cr–Cr pairs at 4.83 Å, 1/4 at 5.92 Å and half at 6.32 Å)", "energy_meV_per_magnetic_atom": -0.7}, {"order": "spins opposed in all of the Cr–Cr pairs at 4.83 Å, 3/4 at 5.92 Å and half at 6.32 Å", "energy_meV_per_magnetic_atom": -0.2}, {"order": "parallel spins", "energy_meV_per_magnetic_atom": 0}, {"order": "spins opposed in none of the Cr–Cr pairs at 4.83 Å, half at 5.92 Å and none at 6.32 Å", "energy_meV_per_magnetic_atom": 0.4}]}, "structure": {"origin_choice": 2, "cell": {"a": 4.825, "b": 11.683, "c": 20.021}, "sites": [["Rb", "16g", 0.125, 0.125, 0.2981], ["Li", "8a", 0.125, 0.125, 0.125], ["Cr", "8b", 0.125, 0.125, 0.625], ["O", "32h", 0.0965, 0.2913, 0.8302]], "relaxed_in": "r²SCAN+U (U = 1 eV on Cr)", "starting_structure": "a calculated one from the Alexandria database"}, "ground_state": {"method": "r²SCAN+U", "program": "dft", "energy_above_hull_meV_per_atom": 78}, "notes_on_the_results": {"notes": ["By their coarse meshes of k-points, the list's energies can be several meV off.", "The magnetic order is undecided, since the lowest states are too close to rank with confidence. One of them has a net moment of 1.0 μB per formula unit, and the values are for another. Spins are opposed in all of the Cr–Cr pairs at 4.83 Å and in 1/4 at 5.92 Å. The spins form (111) layers 1.1 to 3.3 Å apart, two up and two down.", "This is the lowest state found from 12 collinear starts. The list's distances and energies, per Cr, are from rougher runs with fewer k-points, on the structure relaxed from parallel spins. With the full k-points, and relaxed only where that promised a gain, this state lies 0.7 meV per Cr below parallel spins. Relaxing this order promised next to no gain, so its structure is the one to which the parallel start relaxed. The gap depends on the order: in r²SCAN+U and on the same k-points, another state, with a net moment of 1.0 μB per formula unit, has a gap that is 0.26 eV narrower. The list leaves out further states, from +0.6 up.", "The electrons with a U may settle in several states, and this is the lowest that a search found in this cell.", "In our tests on oxides of tetravalent or pentavalent Cr, so narrow a gap in r²SCAN with a U was typically a quarter of HSE06's. So it may be several times too narrow, though the only one that we could set against measurement was too wide."]}}